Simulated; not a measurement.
{"formula": "Na2PtBr4", "space_group": "I4/mmm", "property": "orbital make-up of the electronic states", "method": {"name": "r²SCAN+rVV10, with Löwdin's projections of the states", "program": "our DFT code", "known_error": "In our tests on 61 crystals, our DFT code and VASP agreed within 0.05 eV on a centre and 1 point on a share nine times in ten, but another choice of orbitals often changes a share by 10 to 60% of itself, and typically moves a centre by 0.1 eV, or by 0.3 for an early metal's d and 0.7 for a metal's p."}, "notes": ["Our DFT code projects the states on free atoms' orbitals, made orthogonal by Löwdin's method, and our own script averages over energy, so counts and shares are approximate.", "A shell's centre is the mean energy of the middle 80% of its filled states, over all its element's atoms, and its marks are the means around their 10% and 90% points. Its count includes its share of the bonds, so a formally empty shell has one too.", "Energies are from the valence-band top, and states are counted down to −12 eV, or −17 for Br 4p. A shell may have gaps between its marks, so its centre is a mean and needn't be a level. Weight in a distant band can pull a mark far out, and the centre too.", "The shares of the highest filled and the lowest empty state are means over any states that are degenerate with them. Those within 0.3 eV can differ, since a flatter band nearby can outweigh that state.", "The rest of the states lies in shells that aren't named, such as most elements' outer s, or in no orbital, as between the atoms. Most metals' empty p shells aren't projected on, so their neighbours' counts and shares take in part of that weight.", "These states are calculated without spin–orbit coupling, which would split Br 4p and Pt 5d.", "The remaining notes are on the crystal's structure and ground state.", "In our tests on compounds of Rh, Ir, Pd, Pt or Au with oxygen or a halogen, the gap in r²SCAN+rVV10 was typically 30 to 50% narrower than HSE06's, which may itself be too wide.", "With spin–orbit coupling a gap in r²SCAN+rVV10 is usually too narrow, so it needn't be nearer the real one than the gap without."], "structure": {"cell": {"a": 7.079, "c": 7.687}, "sites": [["Na", "4d", 0, 0.5, 0.25], ["Pt", "2a", 0, 0, 0], ["Br", "8h", 0.2435, 0.2435, 0]], "relaxed_in": "r²SCAN+rVV10", "starting_structure": "a calculated one from the Alexandria database"}, "values": {"filled_shells": {"Pt 5d": {"electrons_per_atom": 8.8, "centre_eV": -1.66, "lower_mark_eV": -4.6, "upper_mark_eV": -0.2}, "Br 4p": {"electrons_per_atom": 5.5, "centre_eV": -2.6, "lower_mark_eV": -4.6, "upper_mark_eV": -0.7}}, "shares_within_0.3_eV_of_the_valence_band_top_percent": {"Pt 5d": 55, "Br 4p": 43, "the rest": 1}, "shares_within_0.3_eV_of_the_conduction_band_bottom_percent": {"Pt 5d": 46, "Br 4p": 45, "the rest": 9}, "shares_of_the_highest_filled_state_percent": {"Br 4p": 53, "Pt 5d": 47}, "shares_of_the_lowest_empty_state_percent": {"Pt 5d": 47, "Br 4p": 43, "the rest": 10}}, "ground_state": {"method": "r²SCAN+rVV10", "program": "our DFT code", "energy_above_hull_meV_per_atom": 77, "magnetic_order": "none"}, "run_times": {"this_property": ["Our DFT code, r²SCAN+rVV10 single point with density of states (7 atoms, 5×5×5 k-mesh, 11×11×11 k-mesh for the density of states): 11 s on 16 vCPUs (Intel Xeon)."]}}